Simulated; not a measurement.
{"formula": "Ti2FeRh9", "space_group": "P4/mmm", "property": "relaxed structure and formation energy", "method": {"name": "r²SCAN", "program": "dft", "known_error": "On magnetic metals in our tests, it missed measured formation enthalpies by 0.08 eV per atom and volumes by 2% on average. Its competing phases and elements may have used any of our builds. Put on one zero, their energies agreed within 0.13 meV per atom in nine of ten, but about one magnetic run in fifty ended in another state."}, "notes": ["A learned potential took the relaxation's first steps, and DFT finished it. No distortion of lower symmetry was looked for, except any that an order of spins or orbitals brings, so the crystal may be unstable against one.", "The hull is built from a list of measured and predicted phases of these elements, in the same method. Most of those were relaxed by a learned potential and then loosely by DFT, which in a few left the potential's cell as it was.", "In our tests the cohesive energies of 22 transition metals missed by 0.4 eV per atom on average, and a compound carries its elements' errors in proportion.", "The states at the Fermi level are averaged over about 0.1 eV.", "A label such as Rh1 counts that element's sites, in the structure's order.", "The formation energy is relative to ω-Ti (lower in r²SCAN than its usual form), ferromagnetic bcc Fe and fcc Rh.", "Our list of phases has no other structure of this formula, so none was compared.", "r²SCAN puts the magnetic metals Cr, Fe and Co too low in energy beside many of their compounds, so one that has been made can seem unstable, most of all where that element is among its competing phases. In our tests, the formation energies of CoSb, Co₂P, Zr₂Co, HfCo₂, FeGe, FeSi and Cr₃Si lay about 0.1 to 0.2 eV per atom above measured ones, but those of Pt's alloys with Cr or Fe (CrPt₃, FePt, FePt₃ and Fe₃Pt) lay about as far below.", "r²SCAN can give a metal moments that are too large, or that the real one lacks, and can choose the wrong order."], "values": {"formation_energy_eV_per_atom": -0.485, "energy_above_hull_meV_per_atom": 7, "cohesive_energy_eV_per_atom": 5.74, "band_gap_eV": 0.0, "states_at_fermi_level_per_eV_per_atom": 0.74, "unenhanced_sommerfeld_coefficient_mJ_per_K2_per_mol_of_atoms": 1.74, "density_g_per_cm3": 10.82, "volume_Å3_per_atom": 13.78, "magnetic_order": "ferromagnetic", "kind_of_order_is_decided_in_this_method": true, "net_moment_μB_per_formula_unit": 3.3, "dimensions_of_bonding": 3, "is_polar": false, "nearest_neighbours_Å": {"Fe–Rh": 2.67, "Rh–Rh": 2.67, "Ti–Rh": 2.69}, "neighbours": {"Ti": "12 Rh (4 at 2.69 and 8 at 2.70 Å) [cuboctahedron]", "Fe": "12 Rh (8 at 2.67 and 4 at 2.69 Å) [cuboctahedron]", "Rh1": "8 Rh at 2.67 Å and 4 Fe at 2.69 Å [cuboctahedron]", "Rh2": "8 Rh (4 at 2.69 and 4 at 2.70 Å) and 4 Ti at 2.70 Å [cuboctahedron]", "Rh3": "4 Ti at 2.69 Å and 8 Rh at 2.70 Å [cuboctahedron]", "Rh4": "2 Fe at 2.67 Å, 8 Rh (2 at 2.67, 4 at 2.69 and 2 at 2.70 Å) and 2 Ti at 2.70 Å [cuboctahedron]"}, "shortest_distances_of_other_pairs_Å": {"Ti–Fe": 3.8, "Ti–Ti": 3.8, "Fe–Fe": 3.8}, "lowest_mixture_of_other_formulas": [{"formula": "TiRh3", "space_group": "Pm-3m", "share_of_atoms": 0.5, "formation_energy_eV_per_atom": -0.671, "structure_is_from": "the Materials Project"}, {"formula": "TiRh7", "space_group": "Fm-3m", "share_of_atoms": 0.333, "formation_energy_eV_per_atom": -0.354, "structure_is_from": "Alexandria"}, {"formula": "FeRh", "space_group": "Pm-3m", "share_of_atoms": 0.167, "formation_energy_eV_per_atom": -0.235, "structure_is_from": "the Materials Project"}], "energy_above_that_mixture_meV_per_atom": 7}, "structure": {"cell": {"a": 3.805, "c": 11.422}, "sites": [["Ti", "2g", 0, 0, 0.3323], ["Fe", "1a", 0, 0, 0], ["Rh", "1c", 0.5, 0.5, 0], ["Rh", "2e", 0, 0.5, 0.5], ["Rh", "2h", 0.5, 0.5, 0.3323], ["Rh", "4i", 0, 0.5, 0.1642]], "relaxed_in": "r²SCAN", "before_relaxation": {"source": "a calculated one from the Alexandria database", "space_group": "P4/mmm", "cell": {"a": 3.836, "c": 11.516}, "sites": [["Ti", "2g", 0, 0, 0.3326], ["Fe", "1a", 0, 0, 0], ["Rh", "1c", 0.5, 0.5, 0], ["Rh", "2e", 0, 0.5, 0.5], ["Rh", "2h", 0.5, 0.5, 0.3321], ["Rh", "4i", 0, 0.5, 0.1638]]}}, "notes_on_the_results": {"notes": ["The relaxed crystal is itself among the listed phases, one from Alexandria."]}, "run_times": {"relaxation_and_ground_state": ["The learned potential PET-OMat, first guess at the structure, which DFT may not use (12 atoms): 11 s on 4 vCPUs (AMD EPYC).", "r²SCAN single point, 3 runs (12 atoms): from 15 s (50 k-points, spin-polarised) to 19 s (256 k-points, spin-polarised, light settings) on 4 vCPUs (AMD EPYC), summing to 49 s.", "r²SCAN single point, 9 runs (spin-polarised): from 11 s (12 atoms, 486 k-points) to 54 s (48 atoms, 64 k-points, light settings) on 16 vCPUs (AMD EPYC), summing to 3.3 min.", "r²SCAN relaxation (12 atoms, 256 k-points, spin-polarised, 5 steps): 9 s on 16 vCPUs (AMD EPYC).", "r²SCAN single point with band energies (12 atoms, 648 k-points, bands at 126 k-points, spin-polarised): 31 s on 16 vCPUs (AMD EPYC).", "Together these used 68 vCPU-minutes."]}}